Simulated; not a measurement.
{"formula": "DyNbO4", "space_group": "I4_1/a", "property": "dielectric response", "method": {"name": "r²SCAN perturbation theory, at 0 K", "program": "our DFT code", "known_error": "In our tests against measurements, in r²SCAN, electronic permittivities under 5, in transition metals' compounds, were typically 10% off (4 crystals), and static ones under 20 were 4% off (85, mostly measured at room temperature); in oxides with 4f in the core, three electronic ones were within 7% and four static ones under 30 were 1 to 22% off."}, "notes": ["The indices and the reflectance, at normal incidence, hold well below the gap and above the vibrations, and the polarisability is by Clausius and Mossotti's relation. A single permittivity is a mean over directions, and the single index and the reflectance follow from the mean electronic permittivity. The principal indices are listed lowest first, and the birefringence is their spread.", "Tensors have x along a and y in the plane of a and b, and a Born tensor is that of the atom at its site's listed position, with a row for each direction of the field.", "The listed frequencies are harmonic, at Γ and transverse, with each degenerate set given once. Stability away from Γ wasn't calculated.", "The remaining notes are on the crystal's structure and ground state.", "Dy is calculated as trivalent, with its 4f electrons held in the core, so their moment and levels are left out. Its PAW file is pslibrary's, regenerated with an added f projector that was set by agreement with VASP.", "The gap in r²SCAN is usually too narrow, but the 4f levels that are left out, above all Pr's and Tb's, can really lie inside a wide gap, and make the real one narrower still."], "values": {"static_permittivity": 18.6, "electronic_permittivity": 4.45, "ionic_permittivity": 14.1, "refractive_index": 2.11, "principal_refractive_indices": [2.064, 2.132, 2.132], "birefringence": 0.067, "reflectance_below_the_gap": 0.127, "electronic_polarisability_Å3_per_formula_unit": 9.43, "static_permittivity_tensor": [[20.9, 0, 0], [0, 20.9, 0], [0, 0, 14.0]], "electronic_permittivity_tensor": [[4.54, 0, 0], [0, 4.54, 0], [0, 0, 4.26]], "born_charges_e": [{"site": "Dy", "mean": 4.32, "tensor": [[4.48, 0.26, 0], [-0.26, 4.48, 0], [0, 0, 3.99]]}, {"site": "Nb", "mean": 5.33, "tensor": [[5.45, -0.3, 0], [0.3, 5.45, 0], [0, 0, 5.09]]}, {"site": "O", "mean": -2.41, "tensor": [[-2.27, -0.86, 0.49], [-0.89, -2.7, 0.72], [0.37, 0.79, -2.27]]}], "infrared_active_frequencies_cm-1": [136, 141, 190, 209, 354, 461, 644, 644], "permittivity_that_each_adds": [5.67, 0.03, 2.52, 2.24, 1.02, 0.45, 1.67, 0.53], "other_optical_frequencies_cm-1": [106, 124, 169, 189, 243, 280, 320, 348, 353, 435, 452, 537, 694, 720, 799, 803], "highest_polar_longitudinal_frequency_cm-1": 830}, "measured": ["Measured on DyNbO4 (C2/c): static permittivity 17.8 (ceramic, microwave frequency (GHz))."], "structure": {"origin_choice": 2, "cell": {"a": 5.191, "c": 10.965}, "sites": [["Dy", "4a", 0, 0.25, 0.125], ["Nb", "4b", 0, 0.25, 0.625], ["O", "16f", 0.1778, 0.0003, 0.2852]], "relaxed_in": "r²SCAN", "starting_structure": "a calculated one from the Materials Project"}, "ground_state": {"method": "r²SCAN", "program": "our DFT code", "energy_above_hull_meV_per_atom": 0, "magnetic_order_without_4f_moments": "none"}, "notes_on_the_results": {"notes": ["Of the 14.1 that the ions add to the mean permittivity, 5.67 comes from the vibration at 136 cm⁻¹ (kinetic energy 88% O and 11% Nb), 2.52 from that at 190 cm⁻¹ (46% Dy, 34% Nb and 20% O) and 2.24 from that at 209 cm⁻¹ (81% O and 19% Dy). The polar vibrations' mean frequency, weighted by what each adds and taken over inverse squares, is 178 cm⁻¹.", "The lowest optical vibration's kinetic energy is 55% Nb, 25% Dy and 20% O, and the highest one's 100% O.", "The structure's symmetry forbids piezoelectricity."]}, "run_times": {"this_property": ["Our DFT code, r²SCAN DFPT Γ-point phonons, permittivity and Born charges with their ground state (12 atoms, 75 k-points): 5.8 min on 4 vCPUs (Intel Xeon 6975P-C)."]}}